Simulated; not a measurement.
{"formula": "CsRb3S2", "space_group": "P-4m2", "property": "relaxed structure and formation energy", "method": {"name": "r²SCAN+rVV10", "program": "dft"}, "notes": ["A learned potential took the relaxation's first steps, and DFT finished it. No distortion of lower symmetry was looked for, except any that an order of spins or orbitals brings, so the crystal may be unstable against one.", "The hull is built from a list of measured and predicted phases of these elements, in the same method. Most of those were relaxed by a learned potential and then loosely by DFT, which in a few left the potential's cell as it was.", "A label such as Rb1 counts that element's sites, in the structure's order.", "The formation energy is relative to bcc Cs, bcc Rb and orthorhombic S₈.", "Our list of phases has no other structure of this formula, so none was compared.", "The gap in r²SCAN+rVV10 is typically 20 to 30% too narrow, by our tests."], "structure": {"cell": {"a": 5.521, "c": 7.806}, "sites": [["Cs", "1a", 0, 0, 0], ["Rb", "1b", 0.5, 0.5, 0], ["Rb", "1c", 0.5, 0.5, 0.5], ["Rb", "1d", 0, 0, 0.5], ["S", "2g", 0, 0.5, 0.2579]], "relaxed_in": "r²SCAN+rVV10", "before_relaxation": {"source": "a calculated one from the Open Quantum Materials Database", "space_group": "P-4m2", "cell": {"a": 5.589, "c": 7.914}, "sites": [["Cs", "1a", 0, 0, 0], ["Rb", "1b", 0.5, 0.5, 0], ["Rb", "1c", 0.5, 0.5, 0.5], ["Rb", "1d", 0, 0, 0.5], ["S", "2g", 0, 0.5, 0.2566]]}}, "values": {"formation_energy_eV_per_atom": -1.229, "energy_above_hull_meV_per_atom": 22, "cohesive_energy_eV_per_atom": 2.8, "band_gap_eV": 2.14, "gap_is_direct": false, "least_direct_gap_eV": 2.24, "density_g_per_cm3": 3.16, "volume_Å3_per_atom": 39.66, "magnetic_order": "none", "dimensions_of_bonding": 3, "is_polar": false, "nearest_neighbours_Å": {"Rb–S": 3.35, "Cs–S": 3.42}, "neighbours": {"Cs": "4 S at 3.42 Å [CsS₄ tetrahedron]", "Rb1": "4 S at 3.42 Å [RbS₄ tetrahedron]", "Rb2": "4 S at 3.35 Å [RbS₄ tetrahedron]", "Rb3": "4 S at 3.35 Å [RbS₄ tetrahedron]", "S": "6 Rb (4 at 3.35 and 2 at 3.42 Å) and 2 Cs at 3.42 Å [SRb₆Cs₂ cube]"}, "shortest_distances_of_other_pairs_Å": {"Cs–Rb": 3.9, "Rb–Rb": 3.9}, "lowest_mixture_of_other_formulas": [{"formula": "Rb2S", "space_group": "Fm-3m", "share_of_atoms": 0.5, "formation_energy_eV_per_atom": -1.227, "structure_is_from": "the Materials Project"}, {"formula": "CsRbS", "space_group": "Pnma", "share_of_atoms": 0.5, "formation_energy_eV_per_atom": -1.274, "structure_is_by_analogy": true}], "energy_above_that_mixture_meV_per_atom": 22}, "notes_on_the_results": {"notes": ["The relaxed crystal is itself among the listed phases, one from OQMD.", "No moments survive from a start with parallel spins.", "The band gap is indirect, from M to Γ. The least direct gap lies at Γ."], "on_the_method": {"known_error": "On compounds with a large volume per atom in our tests, it missed measured formation enthalpies by 0.06 eV per atom and volumes by 1.7% on average. Its competing phases and elements may have used any of our builds. Put on one zero, their energies agreed within 0.13 meV per atom in nine of ten, but about one magnetic run in fifty ended in another state."}}, "run_times": {"relaxation_and_ground_state": ["The learned potential PET-MAD, first guess at the structure, which DFT may not use (6 atoms): 9 s on 4 vCPUs (Intel Xeon).", "r²SCAN+rVV10 single point (6 atoms, 36 k-points, spin-polarised): 22 s on 4 vCPUs (Intel Xeon).", "r²SCAN+rVV10 relaxation, 2 runs (6 atoms): 8 s (150 k-points, 2 steps) and 15 s (36 k-points, 7 steps) on 4 vCPUs (Intel Xeon).", "r²SCAN+rVV10 single point with band energies, 2 runs (6 atoms, 36 k-points): 10 s (bands at 8 k-points) and 14 s (bands at 49 k-points) on 4 vCPUs (Intel Xeon).", "Together these used 5.2 vCPU-minutes."]}}